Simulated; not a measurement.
{"formula": "BaCa3Pt", "space_group": "Pmn2_1", "property": "relaxed structure and formation energy", "method": {"name": "r²SCAN+rVV10", "program": "our DFT code", "known_error": "On layered crystals in our tests, it missed measured formation enthalpies by 0.08 eV per atom and volumes by 1.9% on average. Its competing phases and elements may have used any of our builds. Put on one zero, their energies agreed within 0.13 meV per atom in nine of ten, but about one magnetic run in fifty ended in another state."}, "notes": ["A learned potential took the relaxation's first steps, and DFT finished it. No distortion of lower symmetry was looked for, except any that an order of spins or orbitals brings, so the crystal may be unstable against one.", "The values with spin–orbit coupling rest on a further run, with no atom moved. All the others leave it out. In our tests on six compounds, our DFT code and VASP differed by 0.01 eV per atom on average in the coupling's effect on the formation energy.", "The hull is built from a list of measured and predicted phases of these elements, in the same method. Most of those were relaxed by a learned potential and then loosely by DFT, which in a few left the potential's cell as it was.", "In our tests the cohesive energies of 22 transition metals missed by 0.4 eV per atom on average, and a compound carries its elements' errors in proportion.", "The states at the Fermi level are averaged over about 0.1 eV.", "A label such as Ca1 counts that element's sites, in the structure's order.", "The formation energy is relative to bcc Ba, fcc Ca and fcc Pt."], "caution": "Some of these results are doubtful; see the notes after them.", "values": {"formation_energy_eV_per_atom": -0.449, "energy_above_hull_meV_per_atom": 40, "cohesive_energy_eV_per_atom": 3.45, "band_gap_eV": 0.0, "states_at_fermi_level_per_eV_per_atom": 0.6, "unenhanced_sommerfeld_coefficient_mJ_per_K2_per_mol_of_atoms": 1.42, "density_g_per_cm3": 3.81, "volume_Å3_per_atom": 39.41, "magnetic_order": "none", "formation_energy_with_spin_orbit_eV_per_atom": -0.426, "band_gap_with_spin_orbit_eV": 0.0, "states_at_fermi_level_with_spin_orbit_per_eV_per_atom": 0.64, "dimensions_of_bonding": 2, "is_polar": true, "nearest_neighbours_Å": {"Ca–Pt": 2.76, "Ba–Pt": 3.01}, "neighbours": {"Ba": "1 Pt at 3.01 Å", "Ca1": "1 Pt at 2.76 Å", "Ca2": "2 Pt at 2.86 and 2.87 Å (135° apart)", "Pt": "5 Ca (1 at 2.76, 2 at 2.86 and 2 at 2.87 Å) and 1 Ba at 3.01 Å"}, "shortest_distances_of_other_pairs_Å": {"Ca–Ca": 3.94}, "lowest_mixture_of_other_formulas": [{"formula": "Ca5Pt2", "space_group": "C2/c", "share_of_atoms": 0.7, "formation_energy_eV_per_atom": -0.699, "structure_is_from": "the Materials Project"}, {"formula": "Ba", "share_of_atoms": 0.2}, {"formula": "Ca", "share_of_atoms": 0.1}], "energy_above_that_mixture_meV_per_atom": 40}, "structure": {"cell": {"a": 8.151, "b": 7.145, "c": 6.767}, "sites": [["Ba", "2a", 0, 0.16, 0], ["Ca", "2a", 0, 0.8201, 0.4905], ["Ca", "4b", 0.2479, 0.3468, 0.4912], ["Pt", "2a", 0, 0.5112, 0.2453]], "relaxed_in": "r²SCAN+rVV10", "before_relaxation": {"source": "a calculated one from the Alexandria database", "space_group": "Pmn2_1", "cell": {"a": 8.18, "b": 7.196, "c": 6.801}, "sites": [["Ba", "2a", 0, 0.1552, 0], ["Ca", "2a", 0, 0.8214, 0.4933], ["Ca", "4b", 0.2474, 0.3469, 0.4922], ["Pt", "2a", 0, 0.5127, 0.2467]]}}, "notes_on_the_results": {"notes": ["The strongest bonds, judged by their lengths, form layers, and the shortest contact between those is Ba–Ca at 4.11 Å.", "Another structure of this formula, one from Alexandria in space group I4mm, lies 1 meV per atom below the crystal, which counts as a tie, and has nearly the same volume.", "No moments survive from a start with parallel spins.", "The Ba–Ca contact of 4.11 Å isn't counted as a bond, but is at most 5% longer than the mean of the bonds in the metals Ba and Ca, so the crystal's bonding may well be three-dimensional after all."]}, "run_times": {"relaxation_and_ground_state": ["The learned potential PET-MAD, first guess at the structure, which DFT may not use (10 atoms): 10 s on 4 vCPUs (AMD EPYC).", "Our DFT code, r²SCAN+rVV10 single point, 2 runs (10 atoms): 38 s (96 k-points, light settings) and 2.6 min (36 k-points, spin-polarised) on 4 vCPUs (Intel Xeon).", "Our DFT code, r²SCAN+rVV10 single point (10 atoms, 96 k-points, spin-polarised, light settings): 30 s on 16 vCPUs (Intel Xeon).", "Our DFT code, r²SCAN+rVV10 relaxation, 2 runs (10 atoms): 23 s (240 k-points, 2 steps) and 27 s (96 k-points, 5 steps) on 16 vCPUs (Intel Xeon).", "Our DFT code, r²SCAN+rVV10 single point with band energies (10 atoms, 120 k-points, bands at 138 k-points): 29 s on 16 vCPUs (Intel Xeon).", "Our DFT code, r²SCAN+rVV10 single point with density of states (10 atoms, 54 k-points, 432-point k-mesh for the density of states): 19 s on 16 vCPUs (Intel Xeon).", "Our DFT code, r²SCAN+rVV10+SOC single point with density of states (10 atoms, 54 k-points, 432-point k-mesh for the density of states): 54 s on 16 vCPUs (AMD EPYC).", "Together these used 62 vCPU-minutes."]}}